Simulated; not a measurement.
{"formula": "Ce5ThS6", "space_group": "C2/m", "property": "band gap", "method": {"name": "HSE06, without phonons or spin–orbit coupling", "program": "dft", "known_error": "In our tests HSE06 left no gap in two magnets that are measured to have one of about 1 eV or more."}, "notes": ["The calculation keeps the crystal's symmetry, so it could miss a gap that needs orbitals or charges to order, or atoms to pair.", "The remaining notes are on the crystal's structure and ground state.", "r²SCAN leaves the 4f electron of trivalent Ce at the Fermi level, which can make an insulator a metal. A partly filled 4f shell has several states in r²SCAN, and a calculation can end in one that is up to 0.1 eV per atom above the lowest.", "r²SCAN can give a metal moments that are too large, or that the real one lacks, and can choose the wrong order."], "caution": "The crystal's structure or ground state is in some doubt; see the notes after the results.", "structure": {"cell": {"a": 7.073, "b": 12.27, "c": 7.082, "beta": 109.41}, "sites": [["Ce", "2a", 0, 0, 0], ["Ce", "4g", 0, 0.3321, 0], ["Ce", "4h", 0, 0.1668, 0.5], ["Th", "2d", 0, 0.5, 0.5], ["S", "4i", 0.253, 0, 0.7502], ["S", "8j", 0.2511, 0.1654, 0.2514]], "relaxed_in": "r²SCAN", "starting_structure": "a calculated one from the Alexandria database"}, "values": {"band_gap_eV": 0.0}, "ground_state": {"method": "r²SCAN", "program": "dft", "energy_above_hull_meV_per_atom": 6, "band_gap_eV": 0.0, "band_gap_with_spin_orbit_eV": 0.0, "magnetic_order": "antiferromagnetic", "kind_of_order_is_decided_in_this_method": false}, "notes_on_the_results": {"notes": ["The remaining notes are on the crystal's structure and ground state.", "The magnetic order is undecided, since the lowest states are too close to rank with confidence."]}, "run_times": {"this_property": ["HSE06 single point with band energies (24 atoms, 18 k-points, bands at 16 k-points, spin-polarised): 3.6 h on 32 vCPUs (Intel Xeon).", "PBEsol+U single point, with its SCF unconverged, 2 runs (24 atoms, 4 k-points, spin-polarised): 9.6 to 13 min each on 4 vCPUs (Intel Xeon).", "PBEsol+U single point, with its SCF unconverged (24 atoms, 4 k-points, spin-polarised): 7.7 min on 16 vCPUs (Intel Xeon).", "HSE06 single point, with its SCF unconverged, 2 runs (24 atoms, 18 k-points, spin-polarised): 8.3 to 17 min each on 32 vCPUs (Intel Xeon).", "Together these used 131 vCPU-hours."]}}